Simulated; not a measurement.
{"formula": "NbNi9Ge2", "space_group": "P4/mmm", "property": "orbital make-up of the electronic states", "method": {"name": "r²SCAN, with Löwdin's projections of the states", "program": "our DFT code", "known_error": "In our tests on 61 crystals, our DFT code and VASP agreed within 0.05 eV on a centre and 1 point on a share nine times in ten, but another choice of orbitals often changes a share by 10 to 60% of itself, and typically moves a centre by 0.1 eV, or by 0.3 for an early metal's d and 0.7 for a metal's p."}, "notes": ["Our DFT code projects the states on free atoms' orbitals, made orthogonal by Löwdin's method, and our own script averages over energy, so counts and shares are approximate.", "A shell's centre is the mean energy of the middle 80% of its filled states, over all its element's atoms, and its marks are the means around their 10% and 90% points. Its count includes its share of the bonds, so a formally empty shell has one too.", "Energies are from the Fermi level, and states are counted down to −12 eV, or −17 for Nb 4d, Ge 4s and Ge 4p. A shell may have gaps between its marks, so its centre is a mean and needn't be a level. Weight in a distant band can pull a mark far out, and the centre too.", "Densities of states are of both spins, and are converged to about 5%, except beside narrow peaks and in dips. Those at the Fermi level are averaged over about 0.1 eV, so beside a steep edge they take in its tail.", "The rest of the states lies in shells that aren't named, such as most elements' outer s, or in no orbital, as between the atoms. Most metals' empty p shells aren't projected on, so their neighbours' counts and shares take in part of that weight."], "values": {"filled_shells": {"Nb 4d": {"electrons_per_atom": 4.4, "centre_eV": -3.91, "lower_mark_eV": -5.7, "upper_mark_eV": -1.7}, "Ni 3d": {"electrons_per_atom": 8.9, "centre_eV": -2.36, "lower_mark_eV": -4.3, "upper_mark_eV": -1.0}, "Ge 4s": {"electrons_per_atom": 1.5, "centre_eV": -10.11, "lower_mark_eV": -11.9, "upper_mark_eV": -4.1}, "Ge 4p": {"electrons_per_atom": 3.1, "centre_eV": -5.13, "lower_mark_eV": -7.5, "upper_mark_eV": -2.2}}, "states_at_the_fermi_level_per_eV_per_atom": 0.33, "mean_states_per_eV_per_atom_in_ranges_from_the_fermi_level": {"−1.5 to 0 eV": 1.26, "−0.3 to 0 eV": 0.2, "0 to 0.3 eV": 0.63, "0 to 1.5 eV": 0.68}, "shares_at_the_fermi_level_percent": {"Ni 3d": 74, "Ge 4p": 15, "Nb 4d": 7, "the rest": 4}, "states_at_the_fermi_level_per_eV_per_atom_of_its_element": {"Nb 4d": 0.26, "Ni 3d": 0.33, "Ge 4s": 0.004, "Ge 4p": 0.31}}, "structure": {"cell": {"a": 3.58, "c": 10.647}, "sites": [["Nb", "1a", 0, 0, 0], ["Ni", "1c", 0.5, 0.5, 0], ["Ni", "2e", 0, 0.5, 0.5], ["Ni", "2h", 0.5, 0.5, 0.3357], ["Ni", "4i", 0, 0.5, 0.1708], ["Ge", "2g", 0, 0, 0.3387]], "relaxed_in": "r²SCAN", "starting_structure": "a calculated one from the Alexandria database"}, "ground_state": {"method": "r²SCAN", "program": "our DFT code", "energy_above_hull_meV_per_atom": 9, "magnetic_order": "none"}, "notes_on_the_results": {"notes": ["Within 1.5 eV of the Fermi level the density of states, per eV and atom and averaged over about 0.1 eV, is highest (2.91) at the lower end of that range. Within 1.5 eV of the Fermi level it is lowest (0.18) at −0.20 eV."]}, "run_times": {"this_property": ["Our DFT code, r²SCAN single point with density of states (12 atoms, 400 k-points, 2,268-point k-mesh for the density of states): 22 s on 16 vCPUs (AMD EPYC)."]}}